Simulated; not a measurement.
{"formula": "BaPtZn2Sn", "space_group": "I4mm", "property": "plasma frequency and Fermi velocity", "method": {"name": "r²SCAN", "program": "The DFT code and BoltzTraP2 26.3.1", "known_error": "In our tests on 28 metals, its plasma frequencies missed the measured ones by 13% in the median and were mostly too high, most of all in the magnets Fe and FeSn, at 1.7 and 2.6 times the measured."}, "notes": ["BoltzTraP2 interpolated the bands from 180 irreducible k-points. The sums over the Fermi surface are at 300 K, without spin–orbit coupling. The plasma frequency is Drude's, unscreened. All electrons are taken to have one mean free path λ, which isn't calculated. Correlations that make electrons heavier are left out."], "structure": {"cell": {"a": 4.667, "c": 10.665}, "sites": [["Ba", "2a", 0, 0, 0], ["Pt", "2a", 0, 0, 0.3684], ["Zn", "4b", 0, 0.5, 0.2609], ["Sn", "2a", 0, 0, 0.6197]], "relaxed_in": "r²SCAN", "starting_structure": "a calculated one from the Open Quantum Materials Database"}, "values": {"plasma_frequency_eV": 4.22, "rms_fermi_velocity_1e5_m_per_s": 6.1, "resistivity_times_mean_free_path_1e-16_ohm_m2": 19.5, "lowest_plasma_frequency_eV": 4.15, "highest_plasma_frequency_eV": 4.36, "resistivity_times_mean_free_path_along_best_axis_1e-16_ohm_m2": 18.0, "resistivity_times_mean_free_path_along_worst_axis_1e-16_ohm_m2": 23.5}, "ground_state": {"method": "r²SCAN", "program": "dft", "energy_above_hull_meV_per_atom": 91, "magnetic_order": "none"}, "notes_on_the_results": {"notes": ["The plasma frequency is 4.15 eV in the ab plane and 4.36 along c, with a root mean square of 4.22. On their own k-mesh, these sums have 0.43 states per eV and atom at the Fermi level.", "The resistivity times λ is 18.0 × 10⁻¹⁶ Ω m² in the ab plane and 23.5 along c, with a harmonic mean of 19.5."]}, "run_times": {"this_property": ["r²SCAN single point with band energies, 3 runs (5 atoms, 400 k-points): from 25 s (bands at 66 k-points) to 45 s (bands at 180 k-points) on 4 vCPUs, summing to 1.9 min.", "BoltzTraP2, band interpolation and Boltzmann transport, 2 runs (5 atoms, 4 bands): 10 s (66 irreducible k-points) and 10 s (180 irreducible k-points) on 4 vCPUs (Intel Xeon).", "Together these used 8.9 vCPU-minutes."]}}